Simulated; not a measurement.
{"formula": "La3Pt2", "space_group": "R-3m", "property": "Bader charges", "method": {"name": "r²SCAN+rVV10, with Bader's analysis of the density", "program": "our DFT code", "known_error": "In our tests on over 100 crystals, our DFT code's and VASP's mean charges of an element differed by 0.01 e in the median, and by about 0.3 e at most, in perchlorates, where our DFT code's match a calculation with all the electrons."}, "notes": ["Sites are numbered by element in the order of the structure's list, and are given only where an element's atoms differ by 0.05 e or more.", "A Bader charge is not an oxidation state: in a salt it's usually smaller, and in an alloy it also counts how the atoms share the space.", "Our own script averages the atoms' charges, and gives any maximum of the density on a bond between two like atoms of a non-metal or metalloid to those atoms.", "The values leave out spin–orbit coupling."], "caution": "Some of these results are doubtful; see the notes after them.", "structure": {"cell": {"a": 4.235, "c": 30.408}, "sites": [["La", "3a", 0, 0, 0], ["La", "6c", 0, 0, 0.2242], ["Pt", "6c", 0, 0, 0.3916]], "relaxed_in": "r²SCAN+rVV10", "starting_structure": "a calculated one from the Alexandria database"}, "values": {"mean_charges_e": null}, "ground_state": {"method": "r²SCAN+rVV10", "program": "our DFT code", "energy_above_hull_meV_per_atom": 93, "magnetic_order": "ferromagnetic", "kind_of_order_is_decided_in_this_method": false}, "notes_on_the_results": {"notes": ["A run for this analysis departs from the ground state's: a moment differs by 0.30 μB. So one of the two isn't converged, or they are in different states. For that reason its figures, which follow, don't count as the crystal's values.", "Bader charges, in e, as each element's mean: La +1.18 and Pt −1.77.", "Where an element's atoms differ, their charges by site are: La1 +1.53 and La2 +1.00.", "The atoms' regions have mean volumes, in Å³, of: La 30.1 and Pt 33.5.", "The remaining notes are on the crystal's structure and ground state.", "Another structure of this formula, one from the Materials Project in space group R-3, lies 86 meV per atom below the crystal.", "The magnetic order is undecided, since a rougher run with opposed spins, which are slight within the atomic spheres, ended near or below parallel spins and wasn't followed up. DFT often gives a metal weak moments that the real one lacks, so this one's may not be real."]}, "run_times": {"this_property": ["Our DFT code, r²SCAN+rVV10 single point with Bader charges, 2 runs (5 atoms, 722 k-points, spin-polarised): 59 to 63 s each on 16 vCPUs (Intel Xeon)."]}}